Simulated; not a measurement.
{"formula": "Ca3AlO", "space_group": "Pm-3m", "property": "vacancy", "of": {"defect": "Ca vacancy", "charge": 0}, "method": {"name": "r²SCAN supercell, relaxed in a fixed cell", "program": "dft", "known_error": "In 25 pure metals the vacancy's energy was 0.3 eV from the measured one on average and up to 1.1 eV off; no alloy or metallic compound was checked, and of magnetic compounds only two oxides, whose O vacancies were 0.3 and 0.9 eV too high."}, "notes": ["The remaining notes are on the crystal's structure and ground state.", "r²SCAN can give a metal moments that are too large, or that the real one lacks, and can choose the wrong order."], "caution": "The crystal's structure or ground state is in some doubt; see the notes after the results.", "values": {"formation_energy_with_its_atom_put_in_its_element_eV": null, "element_as": null, "change_of_net_moment_muB": null}, "structure": {"cell": {"a": 4.822}, "sites": [["Ca", "3c", 0, 0.5, 0.5], ["Al", "1a", 0, 0, 0], ["O", "1b", 0.5, 0.5, 0.5]], "relaxed_in": "r²SCAN", "starting_structure": "a calculated one, made by putting other elements into a structure from the Materials Project or the Crystallography Open Database and relaxing it with the learned potential PET-OMat"}, "ground_state": {"method": "r²SCAN", "program": "dft", "energy_above_hull_meV_per_atom": 13, "magnetic_order": "ferromagnetic", "kind_of_order_is_decided_in_this_method": false}, "notes_on_the_results": {"notes": ["Its energy isn't settled. It changes the moments of atoms over 5.4 Å away by up to 0.3 μB, so the supercell has left the crystal's magnetic state. In a supercell of 50 atoms that repeats every 10.8 Å, the calculation gave 1.77 eV for the vacancy, against fcc Ca (space group Fm-3m). The cell's net moment changed by −4.29 μB. A lone vacancy's energy in this crystal may be very different, so nothing here counts as a value. A learned potential (PET-OMat) gave DFT its first guess.", "The remaining notes are on the crystal's structure and ground state.", "The magnetic order is undecided, since a rougher run with opposed spins, which are slight within the atomic spheres, ended near or below parallel spins and wasn't followed up."]}, "run_times": {"this_property": ["The learned potential PET-OMat, relaxations of a supercell with a vacancy (49 atoms, 1 defect position): 29 s on 16 vCPUs (AMD EPYC).", "r²SCAN relaxation in a fixed cell, 2 runs (18 k-points, spin-polarised, 4 steps): 3.7 min (50 atoms) and 5.1 min (49 atoms) on 16 vCPUs (Intel Xeon).", "r²SCAN single point, 3 runs (spin-polarised): from 78 s (5 atoms, 1,500 k-points) to 31 min (49 atoms, 150 k-points) on 16 vCPUs (Intel Xeon), summing to 34 min.", "r²SCAN single point (5 atoms, 180 k-points, spin-polarised): 32 s on 4 vCPUs (Intel Xeon).", "Together these used 12 vCPU-hours.", "Its runs, timed or not, include those on the perfect crystal, but not any shared ones behind its element's energy."]}}